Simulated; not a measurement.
{"formula": "CrNi2Ir2", "space_group": "Immm", "property": "Mössbauer parameters", "of": {"nucleus": "193Ir"}, "method": {"name": "r²SCAN", "program": "dft", "known_error": "These runs use the DFT code's usual PAW data, as the ground state did."}, "notes": ["The hyperfine field rests on the calculated magnetic order, leaves out its orbital and dipolar parts, which can be as large, and isn't given as a value. It has hardly been tested at this nucleus, and may be several times off.", "Spin–orbit coupling is left out, which can move the gradients at and beside Ir. In our tests it moved some heavy elements' by next to nothing, and Bi's in Bi₂Se₃ by over half.", "The gradients are those of the magnetic state, whose order, uneven filling of the orbitals or slight distortion can give a site a gradient or an asymmetry that the structure's symmetry forbids.", "The remaining notes are on the crystal's structure and ground state.", "r²SCAN puts the magnetic metals Cr, Fe and Co too low in energy beside many of their compounds, so one that has been made can seem unstable, most of all where that element is among its competing phases.", "r²SCAN can give a metal moments that are too large, or that the real one lacks, and can choose the wrong order."], "values": {"sites": {"Ir": {"isomer_shift_mm_per_s": 1.1, "quadrupole_splitting_mm_per_s": -1.2, "Vzz_1e21_V_per_m2": -7.42, "asymmetry": 0.55, "Vzz_axis": "along a (towards a neighbouring Ir)", "contact_hyperfine_field_T": null}}}, "structure": {"cell": {"a": 2.652, "b": 3.603, "c": 13.059}, "sites": [["Cr", "2a", 0, 0, 0], ["Ni", "4i", 0, 0, 0.2042], ["Ir", "4i", 0, 0, 0.3972]], "relaxed_in": "r²SCAN", "starting_structure": "a calculated one from the Alexandria database"}, "ground_state": {"method": "r²SCAN", "program": "dft", "energy_above_hull_meV_per_atom": 91, "magnetic_order": "antiferromagnetic"}, "notes_on_the_results": {"notes": ["The parameters are for atoms at rest. Velocities are for the γ ray of 73 keV. The splitting has the sign of eQVzz, for the ground level's tabulated quadrupole moment Q of +751 mb (Stone, IAEA, INDC(NDS)-0833, 2021).", "At Ir the calculation gives a contact hyperfine field of size 6.6 T.", "By Löwdin's projections in the DFT code, Ir's d orbitals hold 7.97 electrons, and dxy + dx²−y² − (dxz + dyz)/2 − dz² is +0.05, with z along the axis of Vzz. These counts move charge from anions to cations, so they compare only between sites with like neighbours, and to about 0.03 electron. A positive imbalance makes Vzz more positive, but uneven p orbitals, which aren't counted, often outweigh it.", "The isomer shift is against Ir metal, from the density at the nucleus by a straight line that is fitted to the measured shifts of 7 sites. So few sites make the known error itself unsure, and five of them are complex ions, which we calculated in salts of our own choice."]}, "run_times": {"this_property": ["r²SCAN single point with electric field gradients (10 atoms, 3,600 k-points, spin-polarised): 2.2 min on 16 vCPUs (Intel Xeon).", "r²SCAN single point with electric field gradients on a coarser k-mesh as a check (10 atoms, 1,500 k-points, spin-polarised): 1.9 min on 16 vCPUs (Intel Xeon).", "r²SCAN single point (10 atoms, 756 k-points, spin-polarised): 56 s on 16 vCPUs (AMD EPYC).", "Together these used 81 vCPU-minutes."]}}